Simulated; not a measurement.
{"formula": "C16H12Cl4N2", "space_group": "P2_1/c", "property": "effective masses", "method": {"name": "r²SCAN+rVV10 without spin–orbit coupling or phonons, as the bare bands' conductivity masses, averaged over each edge's carriers at 300 K", "program": "The DFT code and BoltzTraP2 26.3.1"}, "notes": ["A carrier's mass is the harmonic mean over directions.", "The distance to the next band is the least at one k-point, among the states within 0.1 eV of the edge.", "A density-of-states mass gives the effective density of states at 300 K, and can lie under the conductivity mass where a band isn't parabolic.", "Values are capped at 50 mₑ. A heavier mass is only rough, and the interpolation's noise can make it far too light.", "Coordinates of k are in the reciprocal axes of the conventional cell.", "The remaining notes are on the crystal's structure and ground state.", "In a crystal of molecules, the gap in r²SCAN+rVV10 was typically 35 to 45% narrower than by G₀W₀ in our tests."], "caution": "Some of these results are doubtful; see the notes after them.", "structure": {"cell": {"a": 13.637, "b": 3.852, "c": 14.727, "beta": 99.1}, "sites": [["C", "4e", 0.0788, 0.1627, 0.3621], ["C", "4e", 0.1002, 0.1897, 0.4648], ["C", "4e", 0.1931, 0.1443, 0.0076], ["C", "4e", 0.2054, 0.0429, 0.0999], ["C", "4e", 0.2707, 0.0832, 0.958], ["C", "4e", 0.2923, 0.6141, 0.6408], ["C", "4e", 0.3579, 0.5751, 0.4989], ["C", "4e", 0.3695, 0.6751, 0.5906], ["H", "4e", 0.0052, 0.055, 0.3405], ["H", "4e", 0.084, 0.0817, 0.8311], ["H", "4e", 0.134, -0.0018, 0.3367], ["H", "4e", 0.1456, 0.0855, 0.139], ["H", "4e", 0.2645, 0.1669, 0.8871], ["H", "4e", 0.4178, 0.6213, 0.4601], ["N", "4e", 0.0429, 0.0775, 0.5207], ["Cl", "4e", 0.3034, 0.7394, 0.7547], ["Cl", "4e", 0.4783, 0.8677, 0.6411]], "relaxed_in": "r²SCAN+rVV10", "starting_structure": "a measured one from the Crystallography Open Database"}, "values": {"electron_mass_mₑ": 25, "electron_masses_by_direction_mₑ": {"along b": 12, "along a": 31, "normal to the ab plane": "over 50"}, "electron_density_of_states_mass_mₑ": 10, "effective_density_of_conduction_states_at_300_K_per_cm3": 8e+20, "conduction_bottom_at": "zone-boundary point k = (0.5, 0, 0)", "distance_to_the_next_conduction_band_eV": 0.0, "hole_mass_mₑ": 7.6, "hole_masses_by_direction_mₑ": {"along b": 2.6, "at 3° from a": "over 50", "at 3° from the normal to the ab plane": "over 50"}, "hole_density_of_states_mass_mₑ": 8.7, "effective_density_of_valence_states_at_300_K_per_cm3": 6.5e+20, "valence_top_at": "zone-boundary point k = (0.5, 0.5, −0.5)", "distance_to_the_next_valence_band_eV": 0.0}, "ground_state": {"method": "r²SCAN+rVV10", "program": "dft", "energy_above_hull_meV_per_atom": 313, "magnetic_order": "none"}, "notes_on_the_results": {"notes": ["Electrons, whose edge lies at the zone-boundary point k = (0.5, 0, 0): 11.8 mₑ along b, 31.2 along a and 820 normal to the ab plane, with a harmonic mean of 25.4. Their density-of-states mass, with all bands and valleys, is 10.1 mₑ. At the edge's own wavevector, the next band lies 0.01 eV higher. Among the states within 0.1 eV of the edge, that vertical distance falls to zero.", "Holes, whose edge lies at the zone-boundary point k = (0.5, 0.5, −0.5): 2.58 mₑ along b, 180 at 3° from a and 3000 at 3° from the normal to the ab plane, with a harmonic mean of 7.63. Their density-of-states mass, with all bands and valleys, is 8.74 mₑ. Two bands meet at the edge, to within 5 meV.", "A check of the slopes at some points suggests that the interpolation makes the electrons about 9% too heavy.", "The remaining notes are on the crystal's structure and ground state.", "Its volume ends 6% smaller than in the measured structure from which it began. The calculation leaves out thermal and zero-point expansion."], "on_the_method": {"known_error": "We have no test on crystals of molecules or on bands as narrow as its electrons' and holes', whose masses depend strongly on the functional, and whose real carriers often hop as small polarons."}}, "run_times": {"this_property": ["r²SCAN+rVV10 single point with band energies, 5 runs (68 atoms, 18 k-points): from 24 s (bands at 25 k-points) to 1.7 min (bands at 320 k-points) on 16 vCPUs (Intel Xeon), summing to 5.0 min.", "BoltzTraP2, band interpolation and Boltzmann transport (68 atoms, 6 bands, 97 irreducible k-points): 2 s on 4 vCPUs (AMD EPYC).", "Together these used 80 vCPU-minutes."]}}